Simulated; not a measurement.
{"formula": "Y3Al5O12", "space_group": "Ia-3d", "property": "relaxed structure and ground state", "method": {"name": "BEEF-vdW", "program": "VASP 6.6.1", "in_general": "The crystal is relaxed with density functional theory in VASP, a plane-wave PAW code, using BEEF-vdW, a nonlocal van der Waals functional that was trained on molecules, solids and surfaces, with spin. DFT starts from a learned potential's guess (PET-MAD or PET-OMat) where that lies near the starting structure, and from the starting structure too where the guess goes far. A few collinear magnetic orders are tried wherever a moment survives, and the relaxation keeps the starting symmetry unless such an order lowers it. All this is at 0 K, for perfectly ordered crystals, without zero-point energy, spin–orbit coupling or a Hubbard U. VASP gives the energies, forces and stresses, and our own optimiser moves the atoms and the cell, with the stress corrected for the finite cutoff."}, "structure": {"cell": {"a": 12.135}, "sites": [["Y", "24c", 0.125, 0, 0.25], ["Al", "16a", 0, 0, 0], ["Al", "24d", 0.375, 0, 0.25], ["O", "96h", 0.0303, 0.05, 0.6492]], "relaxed_in": "BEEF-vdW", "starting_structure": "a measured one from the Crystallography Open Database", "before_relaxation": {"space_group": "Ia-3d", "cell": {"a": 12}, "sites": [["Y", "24c", 0.125, 0, 0.25], ["Al", "16a", 0, 0, 0], ["Al", "24d", 0.375, 0, 0.25], ["O", "96h", 0.0303, 0.0506, 0.6488]]}}, "values": {"volume_Å3_per_atom": 11.17, "density_g_per_cm3": 4.41, "formation_energy_eV_per_atom": -3.313, "band_gap_eV": 4.69, "least_direct_gap_eV": 4.69, "magnetic_order": "none"}, "measured": ["Measured at an unlisted temperature: a = 12.000 Å (Dobrzycki et al., Inorganic Chemistry, 2004; COD 4312143). The relaxed volume is 3.4% larger. In the measured cell, the relaxed fractional coordinates put every atom within 0.01 Å of its measured place."], "notes_on_the_results": {"notes": ["Relaxed Y₃Al₅O₁₂: space group Ia-3d, 80 atoms in the primitive cell, 11.17 Å³ per atom, 4.41 g/cm³", "Neighbours: Y has 8 O (4 at 2.33 and 4 at 2.47 Å). Al1 has 6 O at 1.94 Å [AlO₆ octahedron, angles 87 to 93°]. Al2 has 4 O at 1.78 Å [AlO₄ tetrahedron, angles 100 to 114°]. O has 2 Al at 1.78 and 1.94 Å (131° apart) and 2 Y at 2.33 and 2.47 Å. The shortest Y–Al distance is 3.03 Å, Al–Al 3.39 Å and Y–Y 3.72 Å.", "Formation energy: −3.313 eV per atom, from hcp Y (space group P6_3/mmc), fcc Al (space group Fm-3m) and O₂ molecules.", "Magnetism: no moments survive from a start with parallel spins.", "Band gap (BEEF-vdW): 4.69 eV, direct, at Γ."]}, "run_times": {"this_calculation": ["The learned potential PET-MAD, first guess at the structure, which DFT may not use (80 atoms): 15 s on 4 vCPUs (AMD EPYC).", "VASP, BEEF-vdW single point, 2 runs (80 atoms): 3.6 min (3×3×3 k-mesh) and 6.2 min (2×2×2 k-mesh, spin-polarised, light settings) on 32 vCPUs.", "The learned potential PET-OMat, finite-difference Hessian to precondition DFT's relaxation (80 atoms): 18 s on 4 vCPUs (AMD EPYC).", "VASP, BEEF-vdW relaxation (80 atoms, 2×2×2 k-mesh, 3 steps): 16 min on 32 vCPUs (AMD EPYC).", "VASP, BEEF-vdW single point with band energies (80 atoms, 3×3×3 k-mesh, bands at 10 k-points): 14 min on 32 vCPUs (AMD EPYC).", "Together these used 21 vCPU-hours."]}}